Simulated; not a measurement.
{"formula": "RhPd5In6", "space_group": "Cmmm", "property": "optical response and colour of a metal", "method": {"name": "r²SCAN", "program": "dft", "known_error": "In our tests on 21 metals, its reflectance near 633 nm missed the measured one by 4 percentage points in the median, but by 19 to 28 in copper, TiN and AuAl₂, and in an earlier test by 38 in VN."}, "notes": ["The spectrum is that of independent particles, without local fields or spin–orbit coupling. The free electrons' damping isn't calculated, but taken as 0.1 eV. The transitions between bands are smeared by 0.1 eV, and their lifetimes, which would smooth peaks and dips, are left out.", "A reflectance is a flat surface's at normal incidence, and the colour is that of its mirror reflection in daylight. They and ε are means over polarisations. The film is free-standing and has that mean ε, and the sunlight is AM1.5G. The sphere is far smaller than the wavelength, and a value for a range is a mean over photon energy. The dip is the lowest clear local minimum from 390 to 750 nm, and its place is only rough.", "The lowest plasmon is taken as the first energy at which ε₁ rises through zero with an ε₂ under 2, or under 5 if that zero is sharp. The strongest peak of energy loss can lie far higher. Over 8 eV ε₁ often grazes zero, so the plasmon can be many eV wide, and another zero could have counted. Its energy hasn't been tested against measurement."], "structure": {"cell": {"a": 4.607, "b": 13.851, "c": 6.496}, "sites": [["Rh", "2a", 0, 0, 0], ["Pd", "2d", 0, 0, 0.5], ["Pd", "4i", 0, 0.3314, 0], ["Pd", "4j", 0, 0.3309, 0.5], ["In", "4l", 0, 0.5, 0.2466], ["In", "8n", 0, 0.1645, 0.2483]], "relaxed_in": "r²SCAN", "starting_structure": "a calculated one from the Alexandria database"}, "values": {"unscreened_plasma_energy_of_free_electrons_eV": 6.58, "least_unscreened_plasma_energy_over_polarisations_eV": 6.3, "polarisation_of_plasmon_and_onset": "none, as they are those of the mean ε", "lowest_plasmon_eV": 11.57, "interband_onset_eV": null, "reflectance_percent": {"450 nm": 41, "550 nm": 36, "633 nm": 45, "650 nm": 51}, "permittivity_at_633_nm": {"ε1": -2.4, "ε2": 5.2}, "dip_in_reflectance": {"wavelength_nm": 570, "reflectance_percent": 35}, "interband_ε2": {"0.5 eV": 49, "0.75 eV": 16, "1 eV": 6.4, "1.25 eV": 3.6, "1.5 eV": 2.7, "2 eV": 5.0, "3 eV": 9.0, "5 eV": 7.2}, "plasmonic_quality_−ε1/ε2_at_633_nm": 0.46, "colour_CIELAB": {"L*": 68, "a*": 5, "b*": -4, "C*": 6}, "sunlight_absorbed_by_an_opaque_piece_percent": 32, "daylight_through_a_10_nm_film_percent": 48, "width_of_hyperbolic_range_eV": 0.0, "absorption_of_a_small_sphere_in_water_um2_per_um3": {"400 to 700 nm": 28, "700 to 1350 nm": 5.0}, "mean_interband_ε2_from_800_to_2500_nm": 11}, "ground_state": {"method": "r²SCAN", "program": "dft", "energy_above_hull_meV_per_atom": 15, "magnetic_order": "none"}, "notes_on_the_results": {"notes": ["The free electrons' plasma energy is 6.58 eV (6.8 along a, 6.3 along b and 6.7 along c). The mean ε₁ first rises through zero at 2.11 eV, but with an ε₂ of 6.6 that is too damped to count as a plasmon. The lowest zero that is sharp, or has little loss, is the plasmon at 11.57 eV.", "Up to 8 eV, the mean ε₂ of the transitions between bands has local peaks of 9.9 at 2.6 eV and 9.3 at 4.6 eV. It is already over 1 at 0.3 eV, the lowest energy that is looked at, so no onset is given. A clear window, in which it stays under 1 just above the plasmon, is looked for only where the plasmon lies under 5 eV.", "At 633 nm, depending on the polarisation, it reflects 45% along a, 48% along b and 41% along c, a contrast of 7 points.", "Between 0.5 and 5 eV, a small sphere of it in water absorbs with its most prominent peak at 1.88 eV, where its cross-section for each volume is 42 μm² per μm³ and ε is −4.1 + 4.2i for the polarisation that absorbs most. By 5 eV that cross-section has risen further, to 55. The sphere's plasmon needs ε₁ near −3.5 and a small ε₂.", "From 3.40 eV to 3.59 eV, ε₁ is negative for one polarisation and positive for another, and that is the widest of several such stretches. But to count as hyperbolic it has to be larger in size than ε₂ in both, and no such range is 0.05 eV wide. Within that stretch it comes nearest at 3.52 eV, where ε is 0.41 + 7.9i along a, 0.23 + 7.8i along b and −0.11 + 7.9i along c.", "The remaining notes are on the crystal's structure and ground state.", "The crystal's relaxation began in space group P2/m with 12 atoms in the primitive cell, and ended within 0.03 Å of the higher symmetry of space group Cmmm."]}, "run_times": {"this_property": ["r²SCAN single point with independent-particle optics (12 atoms, 320 k-points, 160-point k-mesh for the optics, 187 bands, k·p interpolation between the k-points): 1.7 min on 16 vCPUs (AMD EPYC)."]}}